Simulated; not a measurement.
{"formula": "RbPd(SO4)2", "space_group": "P-1", "property": "effective masses", "method": {"name": "r²SCAN without spin–orbit coupling or phonons, as the bare bands' conductivity masses, averaged over each edge's carriers at 300 K", "program": "The DFT code and BoltzTraP2 26.3.1"}, "notes": ["A carrier's mass is the harmonic mean over directions.", "The distance to the next band is the least at one k-point, among the states within 0.1 eV of the edge.", "A density-of-states mass is that of one band with both spins which would hold as many carriers.", "The moments are held in their order, which a real crystal may have lost at 300 K. Another order, even of nearly the same energy, can halve or double a heavy mass.", "Values are capped at 50 mₑ. A heavier mass is only rough, and the interpolation's noise can make it far too light.", "Coordinates of k are in the reciprocal axes of the conventional cell.", "The remaining notes are on the crystal's structure and ground state.", "r²SCAN can choose the wrong magnetic order, or give one to a crystal that really has none."], "caution": "Some of these results are doubtful; see the notes after them.", "structure": {"cell": {"a": 4.187, "b": 5.014, "c": 8.917, "alpha": 77.16, "beta": 88.89, "gamma": 74.88}, "sites": [["Rb", "1a", 0, 0, 0], ["Pd", "1g", 0, 0.5, 0.5], ["S", "2i", 0.4562, 0.6221, 0.7343], ["O", "2i", 0.2169, 0.7323, 0.5942], ["O", "2i", 0.2383, 0.5856, 0.3108], ["O", "2i", 0.3206, 0.4573, 0.8612], ["O", "2i", 0.4582, 0.1341, 0.2348]], "relaxed_in": "r²SCAN", "starting_structure": "a calculated one from the Alexandria database"}, "values": {"electron_mass_mₑ": 4.5, "electron_masses_by_direction_mₑ": {"at 6° from a": 1.8, "at 28° from [1−1−1]": 14, "at 11° from [01−1]": 27}, "electron_density_of_states_mass_mₑ": 4.9, "effective_density_of_conduction_states_at_300_K_per_cm3": 2.7e+20, "conduction_bottom_at": "near k = (0.25, 0.23, 0.57)", "distance_to_the_next_conduction_band_of_its_spin_eV": 2.24, "distance_to_the_conduction_bottom_of_the_other_spin_eV": 2.18, "hole_mass_mₑ": 6.0, "hole_masses_by_direction_mₑ": {"at 4° from a": 2.2, "at 21° from b": 37, "at 9° from the normal to the ab plane": "over 50"}, "hole_density_of_states_mass_mₑ": 8.3, "effective_density_of_valence_states_at_300_K_per_cm3": 6e+20, "valence_top_at": "near k = (0.35, −0.05, 0.28)", "distance_to_the_next_valence_band_of_its_spin_eV": 0.24, "distance_to_the_valence_top_of_the_other_spin_eV": 0.07}, "ground_state": {"method": "r²SCAN", "program": "dft", "energy_above_hull_meV_per_atom": 37, "magnetic_order": "ferromagnetic", "kind_of_order_is_decided_in_this_method": false}, "notes_on_the_results": {"notes": ["Holes, whose edge lies at a point near k = (0.35, −0.05, 0.28): 2.16 mₑ at 4° from a, 37.2 at 21° from b and 88 at 9° from the normal to the ab plane, with a harmonic mean of 5.99. Their density-of-states mass, that of one band with both spins which would hold as many carriers as all their valleys do, is 8.28 mₑ. At the edge's own wavevector, the next band of its spin lies 0.53 eV lower. Among the states within 0.1 eV of the edge, that vertical distance falls to about 0.24 eV. The other spin's edge lies about 0.07 eV lower.", "HSE06 puts the conduction bottom near k = (0.4, 0.25, −0.35), so the electrons' masses may differ from these.", "HSE06 puts the valence top at zone-boundary point k = (0.5, 0.5, 0.5), so the holes' masses may differ from these.", "The gap of these bands, 0.17 eV, is well under HSE06's, 1.19, but HSE06 can overstate the gaps of such compounds, so either may be the nearer.", "The real crystal may be a metal, without these band edges.", "The remaining notes are on the crystal's structure and ground state.", "The crystal lies 37 meV per atom above another structure of this formula, one from OQMD in space group P-1 too but with its atoms arranged differently.", "The magnetic order is undecided, since the lowest states are too close to rank with confidence.", "Without a U, the gap in r²SCAN of a compound with moments on an open d shell can be several times too narrow."], "on_the_method": {"known_error": "We have no test on magnets or on bands as narrow as its electrons' and holes', whose masses depend strongly on the functional, and whose real carriers often hop as small polarons."}}, "run_times": {"this_property": ["r²SCAN single point with band energies, 6 runs (12 atoms, 224 k-points, spin-polarised): from 16 s (bands at 2 k-points) to 46 s (bands at 320 k-points) on 16 vCPUs (Intel Xeon), summing to 3.1 min.", "BoltzTraP2, band interpolation and Boltzmann transport (12 atoms, 6 bands, 675 irreducible k-points): 15 s on 4 vCPUs (Intel Xeon).", "Together these used 50 vCPU-minutes."]}}